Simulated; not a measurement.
{"formula": "CsRb2UF8", "space_group": "I-4m2", "property": "relaxed structure and formation energy", "method": {"name": "r²SCAN+U (U = 1 eV on uranium)", "program": "dft", "known_error": "On oxides and halides of Ce and uranium in our tests, it missed measured formation enthalpies by 0.04 eV per atom on average."}, "notes": ["A learned potential took the relaxation's first steps, and DFT finished it. No distortion of lower symmetry was looked for, except any that an order of spins or orbitals brings, so the crystal may be unstable against one.", "The values with spin–orbit coupling rest on a further run, with no atom moved and the spins started along c. All the others leave it out.", "The hull is built from a list of measured and predicted phases of these elements, in the same method. Most of those were relaxed by a learned potential and then loosely by DFT, which in a few left the potential's cell as it was.", "The energies of the metals with a U, and of O₂, F₂ and Cl₂, each have a shift that is fitted to measured formation enthalpies.", "In our tests on fluorides of Cr and Co, the method favoured the metal's higher valence by about 0.2 eV per metal atom, which bears on the energy above the hull.", "A label such as Rb1 counts that element's sites, in the structure's order.", "The formation energy is relative to bcc Cs, bcc Rb, uranium's fitted energy and F₂'s fitted energy.", "Our list of phases has no other structure of this formula, so none was compared.", "The moments on uranium are the spins alone, without the orbital moment, which opposes the spin and is usually as large or larger. The real moments on uranium, and their order, may be quite different, or they may vanish.", "Uranium has no stable isotope, so this crystal is radioactive.", "The formation energy isn't corrected for spin–orbit coupling.", "In our tests on UO₂, CeO₂ and CeF₃, the gap in r²SCAN+U was about 1 to 3 eV too narrow (against the measured gaps in Chen and Kaltsoyannis, J. Phys. Chem. C 126, 11426, 2022; Lukens et al., Chemical Science, 2023; and Itoh et al., Journal of Luminescence, 2009).", "With spin–orbit coupling a gap in r²SCAN+U is usually too narrow, so it needn't be nearer the real one than the gap without.", "r²SCAN+U can choose the wrong magnetic order, or give one to a crystal that really has none."], "caution": "Some of these results are doubtful; see the notes after them.", "values": {"formation_energy_eV_per_atom": -3.451, "energy_above_hull_meV_per_atom": 11, "band_gap_eV": 1.71, "gap_is_direct": false, "least_direct_gap_eV": 1.72, "density_g_per_cm3": 4.74, "volume_Å3_per_atom": 20.26, "magnetic_order": "ferromagnetic", "kind_of_order_is_decided_in_this_method": false, "net_moment_μB_per_formula_unit": 1.0, "band_gap_with_spin_orbit_eV": 1.41, "dimensions_of_bonding": 3, "is_polar": false, "nearest_neighbours_Å": {"U–F": 2.2, "Rb–F": 2.88, "Cs–F": 2.94}, "neighbours": {"Cs": "8 F at 2.94 Å [distorted CsF₈ cube]", "Rb1": "8 F at 2.90 Å [distorted RbF₈ cube]", "Rb2": "8 F at 2.88 Å [distorted RbF₈ cube]", "U": "8 F at 2.20 Å [UF₈ cube]", "F": "1 U at 2.20 Å, 2 Rb at 2.88 and 2.90 Å and 1 Cs at 2.94 Å"}, "lowest_mixture_of_other_formulas": [{"formula": "Rb3UF8", "space_group": "I4/mmm", "share_of_atoms": 0.667, "formation_energy_eV_per_atom": -3.461, "structure_is_by_analogy": true}, {"formula": "Cs3UF8", "space_group": "P6_3mc", "share_of_atoms": 0.333, "formation_energy_eV_per_atom": -3.463, "structure_is_by_analogy": true}], "energy_above_that_mixture_meV_per_atom": 11}, "structure": {"cell": {"a": 6.201, "c": 12.645}, "sites": [["Cs", "2a", 0, 0, 0], ["Rb", "2b", 0, 0, 0.5], ["Rb", "2c", 0, 0.5, 0.25], ["U", "2d", 0, 0.5, 0.75], ["F", "16j", 0.2025, 0.2921, 0.6493]], "relaxed_in": "r²SCAN+U (U = 1 eV on uranium)", "before_relaxation": {"source": "a calculated one from the Alexandria database", "space_group": "I-4m2", "cell": {"a": 6.293, "c": 12.717}, "sites": [["Cs", "2a", 0, 0, 0], ["Rb", "2b", 0, 0, 0.5], ["Rb", "2c", 0, 0.5, 0.25], ["U", "2d", 0, 0.5, 0.75], ["F", "16j", 0.2015, 0.2938, 0.6493]]}}, "notes_on_the_results": {"notes": ["The lowest orders that were compared lie within 1 meV per magnetic atom of each other, so in this method the crystal would order only below about 10 K, if at all, unless other pairs of spins couple more strongly.", "The magnetic order is undecided, since the lowest states are too close to rank with confidence.", "Occupations of the f shells' natural orbitals, out of 1 for each spin, with U = 1 eV on uranium: U, majority 0.99, 0.17, 0.12, 0.11 × 2, 0.08 × 2 and minority 0.17, 0.11, 0.10 × 2, 0.07 × 2, 0.06. These 5f orbitals are found without spin–orbit coupling, which would mix them, so the real states are combinations of them.", "The electrons with a U may settle in several states, and this is the lowest that a search found in this cell. The orbitals with a U have less symmetry than the starting structure, and the atoms were free to follow.", "The band gap is indirect, from the zone-boundary point k = (0.5, 0.5, 0.5) to the zone-boundary point k = (0.5, 0, 0.5). Both edges of the gap belong to the majority spin. The least direct gap within one spin lies at Γ. Here k is in the reciprocal axes of the conventional cell."]}, "run_times": {"relaxation_and_ground_state": ["The learned potential PET-OMat, first guess at the structure, which DFT may not use (12 atoms): 8 s on 4 vCPUs (AMD EPYC).", "r²SCAN+U single point, 13 runs: from 9 s (12 atoms, 36 k-points, light settings) to 1.8 min (12 atoms, 36 k-points, spin-polarised) on 4 vCPUs, summing to 11 min.", "r²SCAN+U single point, 2 runs (24 atoms, spin-polarised, light settings): 17 s (32 k-points) and 28 s (24 k-points) on 16 vCPUs (Intel Xeon).", "r²SCAN+U search for the lowest filling of the orbitals, 2 runs (12 atoms, 16 k-points, spin-polarised, light settings): 26 s to 2.7 min each on 4 vCPUs (Intel Xeon).", "r²SCAN+U relaxation (12 atoms, 36 k-points, spin-polarised, 5 steps): 3.9 min on 4 vCPUs (Intel Xeon).", "r²SCAN+U relaxation, 4 runs (spin-polarised): from 51 s (12 atoms, 144 k-points, 2 steps) to 1.9 min (24 atoms, 72 k-points, 2 steps) on 16 vCPUs (Intel Xeon), summing to 5.3 min.", "r²SCAN+U single point with band energies, 2 runs (12 atoms, 144 k-points, spin-polarised): 23 s (bands at 64 k-points) and 46 s (bands at 49 k-points) on 16 vCPUs.", "r²SCAN+U single point with band energies (12 atoms, 32 k-points, bands at 13 k-points, spin-polarised): 83 s on 4 vCPUs (Intel Xeon).", "r²SCAN+U+SOC single point with band energies, 2 runs (12 atoms, 32 k-points): 55 s (bands at 13 k-points) and 6.2 min (with a search for the band edges over many further k-points) on 16 vCPUs (Intel Xeon).", "Together these used 5.1 vCPU-hours."]}}